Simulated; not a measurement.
{"formula": "Cs2BiPuO6", "space_group": "Fm-3m", "property": "relaxed structure and formation energy", "method": {"name": "r²SCAN+U (U = 1 eV on Pu)", "program": "dft", "known_error": "On 18 oxides and halides of Np and Pu in our tests, each left out of the fit of its elements' energies, it missed measured formation enthalpies by 0.04 eV per atom on average, but, partly against estimated enthalpies, it put some halides 0.05 to 0.27 too low."}, "notes": ["A learned potential took the relaxation's first steps, and DFT finished it. No distortion of lower symmetry was looked for, except any that an order of spins or orbitals brings, so the crystal may be unstable against one.", "The values with spin–orbit coupling rest on a further run, with no atom moved and the spins started along c. All the others leave it out. Without spin–orbit coupling, the formation energy of a compound of Pb or Bi is probably too low.", "The hull is built from a list of measured and predicted phases of these elements, in the same method. Most of those were relaxed by a learned potential and then loosely by DFT, which in a few left the potential's cell as it was.", "The energies of the metals with a U, and of O₂, F₂ and Cl₂, each have a shift that is fitted to measured formation enthalpies.", "The density takes Pu's mass number as 244.", "The formation energy is relative to bcc Cs, rhombohedral Bi, Pu's fitted energy and O₂'s fitted energy.", "Our list of phases has no other structure of this formula, so none was compared.", "The moments on plutonium are the spins alone, without the orbital moment, which opposes the spin and is usually as large or larger. The real moments on plutonium, and their order, may be quite different, or they may vanish.", "Plutonium has no stable isotope, so this crystal is radioactive.", "Its gap is called direct or indirect in the zone of the magnetic cell, which is twice as large as the crystal's primitive cell and folds its bands.", "The formation energy isn't corrected for spin–orbit coupling.", "In our tests on NpO₂ and PuO₂, the gap in r²SCAN+U was 0.9 to 1.4 eV too narrow (against the measured gaps in McCleskey et al., J. Appl. Phys. 113, 013515, 2013).", "With spin–orbit coupling a gap in r²SCAN+U is usually too narrow, so it needn't be nearer the real one than the gap without.", "r²SCAN+U can choose the wrong magnetic order, or give one to a crystal that really has none."], "caution": "Some of these results are doubtful; see the notes after them.", "structure": {"cell": {"a": 8.824}, "sites": [["Cs", "8c", 0.25, 0.25, 0.25], ["Bi", "4a", 0, 0, 0], ["Pu", "4b", 0.5, 0.5, 0.5], ["O", "24e", 0.2701, 0, 0]], "relaxed_in": "r²SCAN+U (U = 1 eV on Pu)", "before_relaxation": {"source": "a calculated one from the Alexandria database", "space_group": "Fm-3m", "cell": {"a": 8.92}, "sites": [["Cs", "8c", 0.25, 0.25, 0.25], ["Bi", "4a", 0, 0, 0], ["Pu", "4b", 0.5, 0.5, 0.5], ["O", "24e", 0.271, 0, 0]]}}, "values": {"formation_energy_eV_per_atom": -2.003, "energy_above_hull_meV_per_atom": 62, "band_gap_eV": 1.64, "gap_is_direct": false, "least_direct_gap_eV": 1.76, "density_g_per_cm3": 7.88, "volume_Å3_per_atom": 17.18, "magnetic_order": "antiferromagnetic", "kind_of_order_is_decided_in_this_method": true, "net_moment_μB_per_formula_unit": 0.0, "band_gap_with_spin_orbit_eV": 0.92, "dimensions_of_bonding": 3, "is_polar": false, "nearest_neighbours_Å": {"Pu–O": 2.03, "Bi–O": 2.38, "Cs–O": 3.12}, "neighbours": {"Cs": "12 O at 3.12 Å [CsO₁₂ cuboctahedron]", "Bi": "6 O at 2.38 Å [BiO₆ octahedron]", "Pu": "6 O at 2.03 Å [PuO₆ octahedron]", "O": "1 Pu at 2.03 Å, 1 Bi at 2.38 Å and 4 Cs at 3.12 Å"}, "shortest_distances_of_other_pairs_Å": {"Cs–Bi": 3.82, "Cs–Pu": 3.82}, "lowest_mixture_of_other_formulas": [{"formula": "Cs2PuO4", "space_group": "I4/mmm", "share_of_atoms": 0.7, "formation_energy_eV_per_atom": -2.437, "structure_is_from": "the Materials Project"}, {"formula": "BiO2", "space_group": "C2/c", "share_of_atoms": 0.3, "formation_energy_eV_per_atom": -1.199, "structure_is_from": "the Materials Project"}], "energy_above_that_mixture_meV_per_atom": 62}, "notes_on_the_results": {"notes": ["Through its 6 O, Bi shares corners with 6 Pu. Through its 6 O, Pu shares corners with 6 Bi. That count leaves out Cs.", "Occupations of the f shells' natural orbitals, out of 1 for each spin, with U = 1 eV on Pu: Pu, majority 0.99, 0.53 × 2, 0.52, 0.24 × 3 and minority 0.33, 0.32 × 2, 0.20 × 3, 0.00. These 5f orbitals are found without spin–orbit coupling, which would mix them, so the real states are combinations of them.", "The electrons with a U may settle in several states, and this is the lowest that a search found in this cell."]}, "run_times": {"relaxation_and_ground_state": ["The learned potential PET-OMat, first guess at the structure, which DFT may not use (10 atoms): 9 s on 4 vCPUs (Intel Xeon).", "r²SCAN+U single point, 10 runs: from 7 s (10 atoms, 4×4×4 k-mesh, light settings) to 47 s (20 atoms, 32 k-points, spin-polarised, light settings) on 4 vCPUs (Intel Xeon), summing to 3.8 min.", "r²SCAN+U single point (20 atoms, 108 k-points, spin-polarised): 21 s on 16 vCPUs (Intel Xeon).", "r²SCAN+U search for the lowest filling of the orbitals, 2 runs (16 k-points, spin-polarised, light settings): 23 s (20 atoms) and 50 s (10 atoms) on 4 vCPUs (Intel Xeon).", "r²SCAN+U relaxation (10 atoms, 4×4×4 k-mesh, spin-polarised, 5 steps): 53 s on 4 vCPUs (Intel Xeon).", "r²SCAN+U relaxation (20 atoms, 32 k-points, spin-polarised, 5 steps): 1.7 min on 16 vCPUs (Intel Xeon).", "r²SCAN+U single point with band energies, 2 runs (20 atoms, 108 k-points, spin-polarised): 30 s (bands at 19 k-points) and 31 s (bands at 40 k-points) on 16 vCPUs (Intel Xeon).", "r²SCAN+U single point with band energies (20 atoms, 25 k-points, bands at 8 k-points, spin-polarised): 33 s on 4 vCPUs (Intel Xeon).", "r²SCAN+U+SOC single point with band energies, 2 runs (20 atoms, 25 k-points): 1.8 min (bands at 8 k-points) and 14 min (with a search for the band edges over many further k-points) on 16 vCPUs (Intel Xeon).", "Together these used 5.4 vCPU-hours."]}}